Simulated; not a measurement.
{"formula": "CdSe", "space_group": "F-43m", "property": "point defect", "of": {"defect": "Ag on Cd's site"}, "method": {"name": "r²SCAN+rVV10 supercell at one k-point, searched from several starting structures in PBEsol, corrected for its size, and set against HSE06's band edges", "program": "VASP 6.6.1, with our DFT code for the band edges and the permittivity, and pydefect 0.10.1 for the correction", "known_error": "Twenty-four acceptors' levels were 0.26 eV from measured ones on average, and mostly too deep, and localised holes were up to 0.8 eV too deep; formation energies were 0.5 eV off for Schottky and Frenkel pairs, nearly all in halides, and a like calculation of neutral oxygen vacancies was 0.8 eV off."}, "notes": ["Charges from +1 to −3 were calculated, in a supercell of 54 atoms whose images lie 12.9 Å apart. There, at one mean-value k-point, away from Γ, VASP relaxed 13 defect structures with PBEsol, and then, with r²SCAN+rVV10, the best at each charge that the defect held. A relaxation stops, often at its first step in the second functional, once it is predicted to gain under 4 meV more in the first or 8 meV in the second, and that gain is counted. One that runs out of steps may have up to 50 meV left. The size correction (after Kumagai and Oba) uses a static permittivity of 9.9.", "Where Ag has a partly filled d or f shell, its levels are less sure, since r²SCAN misplaces such a shell.", "Only the nearest neighbours are listed, so longer bonds may be left out."], "caution": "Some of these results are doubtful; see the notes after them.", "structure": {"cell": {"a": 6.101}, "sites": [["Cd", "4a", 0, 0, 0], ["Se", "4c", 0.25, 0.25, 0.25]], "relaxed_in": "r²SCAN+rVV10", "starting_structure": "a calculated one from the Materials Project"}, "values": {"host_band_gap_eV": 1.52, "stable_charges": [0, -1], "further_charges_may_be_stable": true, "transition_levels": [{"charges": "0/-1", "above_valence_band_eV": 0.7, "below_conduction_band_eV": 0.82, "kind": "hole localised at the defect"}], "formation_energy_with_fermi_level_at_valence_band_top_eV": {"0": 0.74, "-1": 1.44}, "formation_energy_with_fermi_level_in_mid_gap_eV": 0.68, "growth_for_these_energies": {"favours_the_defect": "most", "chemical_potentials_from_elements_at_0_K_eV": {"Ag": -0.16, "Cd": -1.4}, "in_equilibrium_with": ["solid AgSe₂ (structure by analogy)", "solid Ag₂Se from the Materials Project"]}, "unpaired_electrons": {"0": 1, "-1": 0}}, "ground_state": {"method": "r²SCAN+rVV10", "program": "our DFT code", "energy_above_hull_meV_per_atom": 0, "magnetic_order": "none"}, "notes_on_the_results": {"notes": ["Aligned by the mean electrostatic potential, HSE06's valence-band top lies 0.27 eV below r²SCAN+rVV10's, and its conduction-band bottom 0.25 eV above r²SCAN+rVV10's, whose gap is 1.01 eV with the supercell's settings. Unless it is said below, a deep level stays put while those edges move, so its depth changes by that edge's shift.", "At the level (0/−1) the hole is localised on and around one Ag (one with 4 Se neighbours). Its energy is taken from the orbital that it empties, in the distorted cell with that orbital filled, since r²SCAN would spread it out, and moves with the valence-band top from r²SCAN to HSE06. In our tests holes that spread this far over their neighbours came out 0.2 to 0.3 eV too deep in a cell of the usual size. It isn't known whether the defect can turn positive, since no starting structure put a second hole into the first one's distortion.", "At a charge of −1, it has 4 Se at 2.58 to 2.61 Å, where Cd had 4 Se at 2.64 Å. At a charge of 0 the defect has the localised hole. 29% of its orbital is on one Ag, with 42% in all on three Se, up to 6.6 Å away. The Ag's 4 bonds to Se, of 2.58 to 2.61 Å, change by between −0.01 and +0.03 Å.", "The following capture's numbers are only for information, and aren't settled, since the carrier is loosely trapped, and in GaN such a one's emission came out 0.8 eV too low. At a charge of 0 the defect can capture an electron from the conduction-band bottom, which frees 0.82 eV. The atoms then move, by 2.4 amu^½ Å in mass-weighted distance, and give 0.16 eV to phonons, so the emission peaks at 0.66 eV. Of that relaxation, 0.08 eV is the correction for the cell's size, mostly for the ions' polarisation beyond it. The motion and its forces are only those within the cell. By the forces that set off that motion, the phonons' mean energy is 19 meV, and so the Huang–Rhys factor is 8.7. That makes the band 0.13 eV wide at half its height in the cold, and 0.22 eV at 300 K. The two states' parabolas cross 0.67 eV up, which is the classical barrier to capture without light. Any error in HSE06's gap passes into these energies.", "With the Fermi level less than 0.09 eV below the conduction-band bottom its energy is below zero, so it would form until it had pushed the Fermi level back.", "The remaining notes are on the crystal's structure and ground state.", "At its size, the gap in r²SCAN+rVV10 is typically 20 to 40% too narrow, by our tests, and can be under half the real one."]}, "run_times": {"this_property": ["Our DFT code, r²SCAN single point, 2 runs (2 atoms): 3 s (6×6×6 k-mesh) and 4 s (9×9×9 k-mesh) on 4 vCPUs (Intel Xeon).", "Our DFT code, r²SCAN single point with band energies, 3 runs (2 atoms): from 3 s (6×6×6 k-mesh, bands at 2 k-points) to 4 s (7×7×7 k-mesh, bands at 4 k-points) on 4 vCPUs, summing to 11 s.", "Our DFT code, HSE06 single point with band energies (2 atoms, 7×7×7 k-mesh, bands at 1 k-point): 12 s on 16 vCPUs (AMD EPYC).", "Our DFT code, r²SCAN DFPT Γ-point phonons, permittivity and Born charges with their ground state (2 atoms, 7×7×7 k-mesh, 10×10×10 k-mesh for the density and further k-points of its own for the field's response): 19 s on 4 vCPUs (AMD EPYC).", "pydefect, finite-size charge corrections, 19 runs: 2 to 3 s each on 4 vCPUs, summing to 51 s.", "Its runs, timed or not, include those on the perfect crystal, and any on an element, but not those behind its hull of competing phases."]}}